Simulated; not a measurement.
{"formula": "Mn4SnH2Si4B2O18", "space_group": "P-1", "property": "magnetocrystalline anisotropy and orbital moments", "method": {"name": "r²SCAN with spin–orbit coupling, in the projected form, by second variation, without the spins' canting", "program": "dft", "known_error": "On insulators with first-row d³ or high-spin d⁵ ions in our tests, it missed the measured anisotropy by up to 0.35 meV per magnetic atom. On eight of those in the DFT code, second variation missed by up to 0.13 meV, which was half of that crystal's measured value, and gave the wrong sign for one with a tiny anisotropy. r²SCAN has no unique form for spins that can tilt. On 60 random magnets with small cells, in the DFT code but with older PAW data and coarser k-meshes, the spin–orbit part in its multicollinear form, which we trust less, differed from the projected form's by a median of 21%, and had the other sign for 6."}, "notes": ["These values belong to the calculated collinear order, which may well not be the real one, and another order would have others.", "The anisotropy is for 0 K, and includes the dipolar energy.", "The remaining notes are on the crystal's structure and ground state.", "In our tests on oxides of divalent Mn or Ni, the gap in r²SCAN with a U was mostly too narrow, by up to 1.8 eV.", "r²SCAN+U can choose the wrong magnetic order, or give one to a crystal that really has none."], "structure": {"cell": {"a": 6.99, "b": 7.37, "c": 7.678, "alpha": 78.27, "beta": 62.97, "gamma": 76.93}, "sites": [["Mn", "2i", 0.0415, 0.2878, 0.2638], ["Mn", "2i", 0.4547, 0.7234, 0.7357], ["Sn", "1a", 0, 0, 0], ["H", "2i", 0.3291, 0.9516, 0.3412], ["Si", "2i", 0.246, 0.6743, 0.2226], ["Si", "2i", 0.3168, 0.3269, 0.7572], ["B", "2i", 0.1795, 0.1239, 0.5686], ["O", "2i", 0.0239, 0.7472, 0.4101], ["O", "2i", 0.1464, 0.9571, 0.709], ["O", "2i", 0.1574, 0.2204, 0.963], ["O", "2i", 0.2495, 0.55, 0.734], ["O", "2i", 0.2507, 0.8052, 0.0223], ["O", "2i", 0.2824, 0.4552, 0.2065], ["O", "2i", 0.2815, 0.0839, 0.3606], ["O", "2i", 0.3332, 0.2291, 0.5765], ["O", "2i", 0.4354, 0.7254, 0.2639]], "relaxed_in": "r²SCAN+U (U = 1.7 eV on Mn)", "starting_structure": "a measured one from the Crystallography Open Database"}, "values": {"anisotropy_constant_MJ_per_m3": 0.03, "anisotropy_energy_meV_per_magnetic_atom": 0.016, "easy_axis": "[−0.34 −0.08 1]", "hard_axis": "[1 −0.01 −0.13]", "direction_is_clear_of_the_known_error": false}, "ground_state": {"method": "r²SCAN+U", "program": "dft", "energy_above_hull_meV_per_atom": 0, "magnetic_order": "ferrimagnetic", "kind_of_order_is_decided_in_this_method": false}, "notes_on_the_results": {"notes": ["In the calculated order, spins are opposed in all of the Mn1–Mn2 pairs at 3.49 Å and in all at 3.51 Å. An element's sites are numbered as they come in the structure. The real crystal's pattern can be another.", "Spin–orbit coupling is added to the collinear state by second variation. In r²SCAN the spin moments within atomic spheres are Mn1 4.20, Mn2 −4.21 μB. This calculation leaves out the U, so its moments and gap differ from the ground state's. Without spin–orbit coupling, and on a rough k-mesh, the gap is about 2.9 eV.", "The easiest direction comes out as [−0.34 −0.08 1]. Spins along [−0.20 1 −0.03] cost 0.0159 meV per magnetic atom more, and along [1 −0.01 −0.13], the hardest, 0.0845. The barrier between the first two is K = 0.0300 MJ/m³. K is less than semilocal functionals usually miss by in an insulator, so which direction is easier isn't settled.", "In meV per magnetic atom, the energy along [−0.20 1 −0.03] less that along [−0.34 −0.08 1] is made of +0.0116 from spin–orbit coupling in second variation and +0.0043 from the dipolar fields between the atoms (without a sample's shape). Half the change in each element's spin–orbit energy is Mn +0.0122, Sn +0.0022, H +0.0000, Si −0.0010, B +0.0000, O −0.0014. That splits what two elements cause together equally between them, and would add up to the first part if second order were exact.", "Orbital moments projected on orthogonalised (Löwdin) atomic orbitals are all under 0.002 μB.", "The dipolar part is summed over the spin density of the run without spin–orbit coupling. It leaves out each atom's field on itself, taking an atom to be all the points that lie nearest to it. With touching spheres as the atoms, it would be −0.0016 meV per magnetic atom, in place of +0.0043.", "In its projected form, r²SCAN sees the spin density only along the direction that is being tested, so a tilt of the spins away from that direction has no exchange field. Symmetry lets the spins cant when they lie along some of these directions. The projected form leaves out the energy of that canting, which can exceed the whole anisotropy, and reverse its sign. Second variation in the multicollinear form, which includes canting but can also give an ion a false anisotropy, above all one of spin ½, would make the whole energy along [−0.20 1 −0.03] less that along [−0.34 −0.08 1] +0.0188 meV per magnetic atom, in place of +0.0159.", "The finest k-mesh has 288 points, with a smearing of 0.05 eV. The directions are compared by their free energies at that smearing. The PAW data and the cutoff, of 594 eV, are the defaults of the DFT code.", "The remaining notes are on the crystal's structure and ground state.", "Its opposed Mn moments are equal, as in an antiferromagnet, and it counts as ferrimagnetic only because no symmetry relates their sites."]}, "run_times": {"this_property": ["r²SCAN single point (31 atoms, 36 k-points, spin-polarised): 36 s on 8 vCPUs (Intel Xeon).", "NumPy and SciPy, dipolar sum over the spin density: 24 s on 8 vCPUs (Intel Xeon).", "r²SCAN single point with force-theorem magnetic anisotropy, continued from the converged state, 2 runs (31 atoms, 36 k-points, 288-point k-mesh for the non-self-consistent bands, spin-polarised): 5.8 to 6.2 min each on 8 vCPUs (Intel Xeon).", "Together these used 1.7 vCPU-hours."]}}